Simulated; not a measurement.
{"formula": "K2CrSnF6", "space_group": "C2/m", "property": "altermagnetism and spin splitting", "method": {"name": "r²SCAN+U (U = 1 eV on Cr)", "program": "dft", "known_error": "Its classing of a given order agreed with a second analysis for all 137 antiferromagnets in our tests, so it is as sure as the calculated order and structure."}, "notes": ["These values belong to the calculated collinear order, which may well not be the real one, and another order would have others.", "The values leave out spin–orbit coupling.", "The remaining notes are on the crystal's structure and ground state.", "In our tests on five chlorides and bromides, the gap in r²SCAN with a U was up to 1.5 eV too narrow. We have tested no fluoride, whose gap may be several eV too narrow.", "r²SCAN+U can choose the wrong magnetic order, or give one to a crystal that really has none."], "values": {"is_altermagnet": false, "largest_spin_moment_within_a_sphere_μB": 3.12}, "structure": {"cell": {"a": 10.691, "b": 5.909, "c": 6.177, "beta": 121.12}, "sites": [["K", "4i", 0.2592, 0, 0.7741], ["Cr", "2a", 0, 0, 0], ["Sn", "2d", 0, 0.5, 0.5], ["F", "4i", 0.2503, 0, 0.3387], ["F", "8j", 0.0533, 0.2364, 0.8309]], "relaxed_in": "r²SCAN+U (U = 1 eV on Cr)", "starting_structure": "a calculated one from the Alexandria database"}, "ground_state": {"method": "r²SCAN+U", "program": "dft", "energy_above_hull_meV_per_atom": 173, "magnetic_order": "antiferromagnetic"}, "notes_on_the_results": {"notes": ["In the calculated order, spins are parallel out to 6.11 Å, and opposed in all of the Cr–Cr pairs at 6.18 Å and in all at 6.43 Å. The real crystal's pattern can be another.", "It isn't an altermagnet, since a translation takes one spin's atoms to the other's, which makes the two spins' bands the same at every k-point. None of the orders that were searched is one."]}}